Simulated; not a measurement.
{"formula": "Y2AuO2", "space_group": "I4/mmm", "property": "relaxed structure and formation energy", "method": {"name": "r²SCAN", "program": "dft", "known_error": "On oxides and halides in our tests, it missed measured formation enthalpies by 0.07 eV per atom and volumes by 1% on average. Its competing phases and elements may have used any of our builds. Put on one zero, their energies agreed within 0.13 meV per atom in nine of ten, but about one magnetic run in fifty ended in another state."}, "notes": ["A learned potential took the relaxation's first steps, and DFT finished it. No distortion of lower symmetry was looked for, except any that an order of spins or orbitals brings, so the crystal may be unstable against one.", "The values with spin–orbit coupling rest on a further run, with no atom moved. All the others leave it out.", "The hull is built from a list of measured and predicted phases of these elements, in the same method. Most of those were relaxed by a learned potential and then loosely by DFT, which in a few left the potential's cell as it was.", "In our tests the cohesive energies of 22 transition metals missed by 0.4 eV per atom on average, and a compound carries its elements' errors in proportion.", "The states at the Fermi level are averaged over about 0.1 eV.", "The formation energy is relative to hcp Y (ferromagnetic in r²SCAN, unlike the real metal; the moments lower that metal by about 40 meV per Y atom), fcc Au and O₂ molecules.", "Our list of phases has no other structure of this formula, so none was compared."], "structure": {"cell": {"a": 3.865, "c": 11.898}, "sites": [["Y", "4e", 0, 0, 0.3425], ["Au", "2a", 0, 0, 0], ["O", "4d", 0, 0.5, 0.25]], "relaxed_in": "r²SCAN", "before_relaxation": {"source": "a calculated one from the Alexandria database", "space_group": "I4/mmm", "cell": {"a": 3.903, "c": 11.997}, "sites": [["Y", "4e", 0, 0, 0.3424], ["Au", "2a", 0, 0, 0], ["O", "4d", 0, 0.5, 0.25]]}}, "values": {"formation_energy_eV_per_atom": -2.844, "energy_above_hull_meV_per_atom": 49, "cohesive_energy_eV_per_atom": 6.31, "band_gap_eV": 0.0, "states_at_fermi_level_per_eV_per_atom": 0.17, "unenhanced_sommerfeld_coefficient_mJ_per_K2_per_mol_of_atoms": 0.41, "density_g_per_cm3": 7.6, "volume_Å3_per_atom": 17.78, "magnetic_order": "none", "formation_energy_with_spin_orbit_eV_per_atom": -2.837, "band_gap_with_spin_orbit_eV": 0.0, "states_at_fermi_level_with_spin_orbit_per_eV_per_atom": 0.17, "dimensions_of_bonding": 3, "is_polar": false, "nearest_neighbours_Å": {"Y–O": 2.22, "Y–Au": 3.31}, "neighbours": {"Y": "4 O at 2.22 Å, 4 Au at 3.31 Å and 4 Y at 3.51 Å", "Au": "8 Y at 3.31 Å", "O": "4 Y at 2.22 Å"}, "shortest_distances_of_other_pairs_Å": {"Au–Au": 3.87}, "lowest_mixture_of_other_formulas": [{"formula": "Y2O3", "space_group": "Ia-3", "share_of_atoms": 0.667, "formation_energy_eV_per_atom": -3.871, "structure_is_from": "the Materials Project"}, {"formula": "Y7Au10", "space_group": "Cmce", "share_of_atoms": 0.283, "formation_energy_eV_per_atom": -0.939, "structure_is_by_analogy": true}, {"formula": "YAu2", "space_group": "I4/mmm", "share_of_atoms": 0.05, "formation_energy_eV_per_atom": -0.919, "structure_is_from": "the Materials Project"}], "energy_above_that_mixture_meV_per_atom": 49}, "notes_on_the_results": {"notes": ["Through its 4 O, Y shares edges with 4 Y, and corners with 4 Y (Y–O–Y 121°). That count leaves out Au.", "No lower state came from starting with parallel spins."]}, "run_times": {"relaxation_and_ground_state": ["The learned potential PET-MAD, first guess at the structure, which DFT may not use (5 atoms): 13 s on 4 vCPUs (AMD EPYC).", "r²SCAN single point, 5 runs (5 atoms): from 6 s (400 k-points, light settings) to 10 s (972 k-points) on 4 vCPUs (AMD EPYC), summing to 38 s.", "r²SCAN relaxation (5 atoms, 400 k-points, 6 steps): 12 s on 4 vCPUs (AMD EPYC).", "r²SCAN single point with band energies (5 atoms, 512 k-points, bands at 210 k-points): 10 s on 4 vCPUs (AMD EPYC).", "r²SCAN single point with density of states (5 atoms, 243 k-points, 1,944-point k-mesh for the density of states): 8 s on 4 vCPUs (AMD EPYC).", "r²SCAN+SOC single point with density of states (5 atoms, 243 k-points, 1,944-point k-mesh for the density of states): 10 s on 16 vCPUs (AMD EPYC).", "Together these used 8.1 vCPU-minutes."]}}